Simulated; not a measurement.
{"formula": "LuY7O12", "space_group": "I2_12_12_1", "property": "Seebeck coefficient against doping and temperature", "of": {"carriers": "electrons"}, "method": {"name": "Boltzmann equation at a constant relaxation time, on HSE06's bands with spin–orbit coupling, as our own script fitted them to its levels and r²SCAN's", "program": "The DFT code and BoltzTraP2 26.3.1", "known_error": "In our only tests with gaps over 1 eV in r²SCAN, on three oxides and TiCoSb, whose gaps reach 2.2 eV, it fell short of all 14 measured coefficients, typically by a third."}, "notes": ["BoltzTraP2 interpolated the bands from 86 k-points that symmetry leaves distinct, and misses further points near the edges by about 2 meV.", "Each mass is that of one parabolic band with as many electrons and the same conductivity or Seebeck coefficient.", "The values without an axis are for grains of all orientations side by side.", "While one sign of carrier conducts, the coefficient depends on how the relaxation time changes with energy, and not on its length. The second set of values has scattering in proportion to the density of states, which in doped crystals missed measurements by more, nearly always falling short, and sometimes had the wrong sign.", "The highest power factor is sought among the dopings of 10¹⁷ to 10²¹ per cm³ that give the coefficient the carriers' own sign, and leave the Fermi level within 0.5 eV of the gap.", "Doping only moves the Fermi level in the static crystal's bands, which is crude at 10²¹ per cm³. Phonon drag and polarons are left out, and whether the crystal can be so doped or so heated isn't calculated.", "The remaining notes are on the crystal's structure and ground state.", "The gap in r²SCAN is typically 20 to 30% too narrow, by our tests."], "caution": "Some of these results are doubtful; see the notes after them.", "values": {"net_doping_per_cm3": [1e+18, 1e+19, 1e+20, 1e+21], "seebeck_coefficient_microvolt_per_K": {"300 K": [-409, -218, -70, null], "600 K": [-499, -303, -128, null], "900 K": [-553, -356, -172, -40]}, "seebeck_coefficient_with_scattering_by_density_of_states_microvolt_per_K": {"300 K": [-359, -174, -41, null], "600 K": [-447, -253, -84, null], "900 K": [-498, -301, -120, 23]}, "seebeck_coefficient_by_axis_microvolt_per_K": {"a": {"300 K": [-408, -217, -69, null], "600 K": [-498, -303, -128, null], "900 K": [-554, -357, -173, -43]}, "b": {"300 K": [-408, -217, -70, null], "600 K": [-498, -303, -128, null], "900 K": [-552, -356, -171, -35]}, "c": {"300 K": [-410, -219, -70, null], "600 K": [-499, -303, -128, null], "900 K": [-553, -356, -172, -42]}}, "conductivity_over_relaxation_time_1e18_per_ohm_m_s": {"300 K": [0.053, 0.53, 4.9, null], "600 K": [0.05, 0.5, 4.7, null], "900 K": [0.047, 0.47, 4.4, 25]}, "conductivity_over_relaxation_time_by_axis_1e18_per_ohm_m_s": {"a": {"300 K": [0.053, 0.53, 4.9, null], "600 K": [0.051, 0.5, 4.7, null], "900 K": [0.047, 0.47, 4.4, 26]}, "b": {"300 K": [0.053, 0.53, 4.9, null], "600 K": [0.05, 0.5, 4.7, null], "900 K": [0.047, 0.47, 4.4, 24]}, "c": {"300 K": [0.052, 0.52, 4.9, null], "600 K": [0.05, 0.5, 4.7, null], "900 K": [0.047, 0.46, 4.4, 25]}}, "fermi_level_above_the_conduction_band_bottom_eV": {"300 K": [-0.06, 0.01, 0.14, null], "600 K": [-0.17, -0.05, 0.12, null], "900 K": [-0.31, -0.13, 0.09, 0.47]}, "conductivity_mass_in_electron_masses": {"300 K": [0.53, 0.54, 0.57, null], "600 K": [0.56, 0.56, 0.6, null], "900 K": [0.6, 0.6, 0.64, 1.1]}, "seebeck_mass_in_electron_masses": {"300 K": [0.52, 0.52, 0.52, null], "600 K": [0.52, 0.52, 0.53, null], "900 K": [0.53, 0.53, 0.54, 0.44]}, "highest_power_factor_over_relaxation_time_1e10_W_per_m_K2_s": {"300 K": 2.9, "600 K": 7.8, "900 K": 13}, "doping_at_that_power_factor_per_cm3": {"300 K": 3e+19, "600 K": 9e+19, "900 K": 1e+20}, "seebeck_coefficient_at_that_power_factor_microvolt_per_K": {"300 K": -138, "600 K": -138, "900 K": -148}, "gap_of_these_bands_eV": 5.59}, "structure": {"cell": {"a": 10.577, "b": 10.575, "c": 10.584}, "sites": [["Lu", "4a", 0.033, 0, 0.25], ["Y", "4a", 0.5325, 0, 0.25], ["Y", "4b", 0.25, 0.0313, 0], ["Y", "4b", 0.25, 0.5325, 0], ["Y", "4c", 0, 0.25, 0.4664], ["Y", "4c", 0, 0.25, 0.9685], ["Y", "8d", 0.2485, 0.2502, 0.2491], ["O", "8d", 0.1069, 0.1487, 0.1215], ["O", "8d", 0.1101, 0.3478, 0.6199], ["O", "8d", 0.1181, 0.3929, 0.3466], ["O", "8d", 0.1205, 0.1093, 0.8487], ["O", "8d", 0.1512, 0.1199, 0.3894], ["O", "8d", 0.1518, 0.3796, 0.8912]], "relaxed_in": "r²SCAN", "starting_structure": "a guess, made by putting other elements into another crystal's structure, and relaxing or resizing it with learned potentials"}, "ground_state": {"method": "r²SCAN", "program": "dft", "energy_above_hull_meV_per_atom": 1, "magnetic_order": "none"}, "notes_on_the_results": {"notes": ["The bands are r²SCAN's, corrected by a fit to HSE06's own levels at 47 k-points. Near the edges the fit misses a point that is left out of it by about 17 meV, on average.", "The bands have a gap of 5.59 eV, against a gap of 4.43 eV in r²SCAN with spin–orbit coupling.", "Within 0.3 eV of their bottom, the conduction bands have minima at Γ (one valley). Near the valence band's top the fit misses one of HSE06's own levels by 61 meV.", "A null Seebeck coefficient at one doping is where the Fermi level would lie over 0.5 eV beyond the gap, which wasn't calculated."]}, "run_times": {"this_property": ["r²SCAN+SOC single point with band energies, 6 runs (40 atoms, 3×3×3 k-mesh): from 85 s (bands at 5 k-points) to 3.7 min (bands at 29 k-points) on 16 vCPUs (Intel Xeon), summing to 17 min.", "Gaussian-process model of a hybrid's correction to the bands, 4 runs: 2 to 3 s each on 4 vCPUs (AMD EPYC), summing to 9 s.", "HSE06+SOC single point with band energies, 7 runs (40 atoms, 2×2×2 k-mesh, bands at 6 k-points, light settings): 6.5 to 12 min each on 32 vCPUs (Intel Xeon), summing to 59 min.", "BoltzTraP2, band interpolation and Boltzmann transport (40 atoms, 76 bands, 86 irreducible k-points): 15 s on 4 vCPUs (AMD EPYC).", "BoltzTraP2, band interpolation and search for valleys (40 atoms, 76 bands, 86 irreducible k-points): 3 s on 4 vCPUs (AMD EPYC).", "Together these used 36 vCPU-hours."]}}